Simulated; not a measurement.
{"formula": "FeAs2", "space_group": "Pnnm", "property": "self-trapping of a carrier as a small polaron", "of": {"carrier": "electron"}, "method": {"name": "r²SCAN supercell at one k-point, searched from several distortions in PBEsol, with the carrier's self-interaction avoided by taking its energy from an orbital of the distorted, neutral cell and its forces from a run with a twentieth of it, and corrected for the cell's size", "program": "VASP 6.6.1, with our DFT code for the permittivities, and pydefect 0.10.1 for the correction", "known_error": "In 34 cases in oxides and halides, of which only three were free holes, it agreed with measurement on whether a carrier traps itself."}, "caution": "Some of these results are doubtful; see the notes after them.", "values": {"trapping_energy_eV": null}, "structure": {"cell": {"a": 5.25, "b": 5.966, "c": 2.873}, "sites": [["Fe", "2a", 0, 0, 0], ["As", "4g", 0.1787, 0.363, 0]], "relaxed_in": "r²SCAN", "starting_structure": "a measured one from the Crystallography Open Database"}, "ground_state": {"method": "r²SCAN", "program": "our DFT code", "energy_above_hull_meV_per_atom": 0, "magnetic_order": "none"}, "notes_on_the_results": {"notes": ["The supercell has 48 atoms, and its images lie 9.8 Å apart. In that cell, at one mean-value k-point, away from Γ, VASP relaxed two starting distortions with PBEsol. In r²SCAN, at that k-point, the undistorted cell's lowest empty orbital is 95% on Fe, counting only what lies within spheres about the atoms, which would miss much of it if it is s-like. The electron's level is the energy of the lowest empty orbital of the distorted, neutral cell.", "Self-trapping energy: not settled, since from one starting structure its level reached the other band edge, which a semilocal gap puts too near, and the method can't follow it there.", "No starting structure that finished left the electron localised.", "The remaining notes are on the crystal's structure and ground state.", "At its size, the gap in r²SCAN is typically 20 to 40% too narrow, by our tests, and can be under half the real one."]}, "run_times": {"this_property": ["Our DFT code, r²SCAN single point (6 atoms, 108 k-points): 5 s on 4 vCPUs (AMD EPYC).", "Our DFT code, r²SCAN DFPT Γ-point phonons, permittivity and Born charges with their ground state (6 atoms, 440 k-points, further k-points of its own for the field's response): 33 s on 16 vCPUs (AMD EPYC)."]}}